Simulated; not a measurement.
{"formula": "RbLiPm2Se4", "space_group": "Cmcm", "property": "refractive index and optical absorption", "method": {"name": "r²SCAN+rVV10 by independent particles, moved to HSE06's gap, without excitons, local fields, phonons or spin–orbit coupling", "program": "our DFT code", "known_error": "We have no test with 4f electrons held in the core, and in our tests on 54 other crystals with direct gaps over 1.2 eV, it missed the refractive index measured below the gap by 3% on average."}, "notes": ["The 4f electrons of Pm are held in the core, so every transition from or to them is missing, and the real crystal can absorb light below these onsets.", "The onsets share the error of HSE06's gap. In our tests on six semiconductors with 4f electrons in the core, HSE06's gap was narrower than the measured one, mostly an edge of absorption, by 0.35 eV on average and by up to 0.6.", "Coordinates of k are in the reciprocal axes of the conventional cell.", "The remaining notes are on the crystal's structure and ground state.", "Pm is calculated as trivalent, with its 4f electrons held in the core, so their moment and levels are left out. Its PAW file is pslibrary's, regenerated with an added f projector that was set by agreement with VASP.", "The gap in r²SCAN+rVV10 is typically 20 to 30% too narrow, by our tests."], "structure": {"cell": {"a": 4.273, "b": 14.272, "c": 14.76}, "sites": [["Rb", "4c", 0, 0.108, 0.25], ["Li", "4c", 0, 0.8339, 0.25], ["Pm", "8f", 0, 0.3659, 0.061], ["Se", "4a", 0, 0, 0], ["Se", "4c", 0, 0.4248, 0.25], ["Se", "8f", 0, 0.2636, 0.6098]], "relaxed_in": "r²SCAN+rVV10", "starting_structure": "a calculated one from the Alexandria database"}, "values": {"refractive_index_at_long_wavelengths": 2.38, "electronic_permittivity": 5.68, "refractive_index_at_589_nm": 2.57, "refractive_index_at_589_nm_by_polarisation": {"along a": 2.63, "along b": 2.53, "along c": 2.56}, "birefringence_at_long_wavelengths": 0.062, "birefringence_at_589_nm": 0.101, "abbe_number": null, "onset_of_direct_absorption_at_1_per_μm_eV": 2.64, "onset_above_band_gap_eV": 0.45, "onset_of_direct_absorption_at_10_per_μm_eV": 3.14, "direct_absorption_at_589_nm_per_μm": 0, "efficiency_of_an_ideal_solar_cell_0.5_μm_thick_by_direct_absorption_percent": 8.7}, "ground_state": {"method": "r²SCAN+rVV10", "program": "our DFT code", "energy_above_hull_meV_per_atom": 0, "magnetic_order_without_4f_moments": "none"}, "notes_on_the_results": {"notes": ["Every transition is moved up by 0.46 eV, which makes the least direct gap 2.30 eV, as in HSE06. The band gap in HSE06 is 2.19 eV, and without phonons nothing is absorbed between the two.", "The transition across r²SCAN+rVV10's least direct gap, at a point near k = (0, 1, 0.33), is forbidden or nearly so: its Kane energy 2|p|²/m is under 0.01 eV. The first transition at that point whose mean Kane energy is 1 eV or more lies 0.69 eV higher.", "Direct absorption that is under 1 per μm, but can still matter in a thick piece, begins at the least direct gap of 2.30 eV.", "Some polarisation reaches 1 per μm at 2.62 eV, and at 2.87 eV all of them do, a spread of 0.25 eV. By axis, it is first reached at 2.62 eV along a, 2.71 eV along b and 2.87 eV along c.", "Up to 9 eV, the mean ε₂, smoothed by 0.1 eV, has peaks of 7.9 at 4.2 eV, 7.0 at 6.3 eV and 6.5 at 7.7 eV.", "The mean index rises by 0.2189 from 656 to 486 nm, for an Abbe number of 7.2, which doesn't count, since the crystal absorbs at or near those wavelengths.", "Sunlight (AM1.5G) offers 10.8 mA/cm² above the band gap of 2.19 eV, of which a film 500 nm thick on a mirror, with no reflection at its front, absorbs 5.1 by direct transitions. With only the radiative loss of a perfect absorber with that gap, a film's efficiency would be 8.7%."]}, "run_times": {"this_property": ["Our DFT code, HSE06 single point with band energies (16 atoms, 24 k-points, bands at 4 k-points): 2.1 min on 16 vCPUs (AMD EPYC).", "Our DFT code, r²SCAN+rVV10 single point with independent-particle optics (16 atoms, 48 k-points, 24-point k-mesh for the optics, 198 bands, k·p interpolation between the k-points): 3.3 min on 4 vCPUs (Intel Xeon).", "Our DFT code, r²SCAN+rVV10 single point with independent-particle optics (16 atoms, 48 k-points, 1 k-point for the optics, 50 empty bands): 82 s on 4 vCPUs (Intel Xeon).", "Together these used 53 vCPU-minutes."]}}